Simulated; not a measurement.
{"formula": "ScHf2Pd4Ge4", "space_group": "Immm", "property": "relaxed structure and formation energy", "method": {"name": "r²SCAN", "program": "dft", "known_error": "On alloys and other crystals with few anions or none in our tests, it missed measured formation enthalpies by 0.05 eV per atom and volumes by 1.5% on average. Its competing phases and elements may have used any of our builds. Put on one zero, their energies agreed within 0.13 meV per atom in nine of ten, but about one magnetic run in fifty ended in another state."}, "notes": ["A learned potential took the relaxation's first steps, and DFT finished it. No distortion of lower symmetry was looked for, except any that an order of spins or orbitals brings, so the crystal may be unstable against one.", "The values with spin–orbit coupling rest on a further run, with no atom moved. All the others leave it out.", "The hull is built from a list of measured and predicted phases of these elements, in the same method. Most of those were relaxed by a learned potential and then loosely by DFT, which in a few left the potential's cell as it was.", "In our tests the cohesive energies of 22 transition metals missed by 0.4 eV per atom on average, and a compound carries its elements' errors in proportion.", "The states at the Fermi level are averaged over about 0.1 eV.", "A label such as Ge1 counts that element's sites, in the structure's order.", "Our list of phases has no other structure of this formula, so none was compared."], "values": {"formation_energy_eV_per_atom": -0.764, "energy_above_hull_meV_per_atom": 46, "cohesive_energy_eV_per_atom": 5.19, "band_gap_eV": 0.0, "states_at_fermi_level_per_eV_per_atom": 0.45, "unenhanced_sommerfeld_coefficient_mJ_per_K2_per_mol_of_atoms": 1.06, "density_g_per_cm3": 9.96, "volume_Å3_per_atom": 16.95, "magnetic_order": "none", "formation_energy_with_spin_orbit_eV_per_atom": -0.762, "band_gap_with_spin_orbit_eV": 0.0, "states_at_fermi_level_with_spin_orbit_per_eV_per_atom": 0.45, "dimensions_of_bonding": 3, "is_polar": false, "nearest_neighbours_Å": {"Pd–Ge": 2.45, "Sc–Ge": 2.87, "Hf–Ge": 2.9}, "neighbours": {"Sc": "6 Ge (2 at 2.87 and 4 at 2.96 Å) and 8 Pd at 3.39 Å", "Hf": "6 Ge (4 at 2.90 and 2 at 2.94 Å), 6 Pd (4 at 2.95 and 2 at 3.05 Å) and 1 Hf at 3.29 Å", "Pd": "4 Ge (1 at 2.45, 2 at 2.52 and 1 at 2.53 Å), 3 Pd (1 at 2.86 and 2 at 2.91 Å), 3 Hf (2 at 2.95 and 1 at 3.05 Å) and 2 Sc at 3.39 Å", "Ge1": "2 Pd at 2.45 Å, 1 Ge at 2.61 Å, 4 Hf at 2.90 Å and 2 Sc at 2.96 Å", "Ge2": "6 Pd (4 at 2.52 and 2 at 2.53 Å), 1 Sc at 2.87 Å and 2 Hf at 2.94 Å"}, "shortest_distances_of_other_pairs_Å": {"Sc–Hf": 3.86}, "lowest_mixture_of_other_formulas": [{"formula": "HfPdGe", "space_group": "Pnma", "share_of_atoms": 0.545, "formation_energy_eV_per_atom": -0.859, "structure_is_by_analogy": true}, {"formula": "ScPdGe", "space_group": "P-62m", "share_of_atoms": 0.273, "formation_energy_eV_per_atom": -0.973, "structure_is_from": "the Materials Project"}, {"formula": "PdGe", "space_group": "Pnma", "share_of_atoms": 0.182, "formation_energy_eV_per_atom": -0.418, "structure_is_from": "the Materials Project"}], "energy_above_that_mixture_meV_per_atom": 46}, "structure": {"cell": {"a": 4.007, "b": 6.976, "c": 13.342}, "sites": [["Sc", "2a", 0, 0, 0], ["Hf", "4j", 0.5, 0, 0.3765], ["Pd", "8l", 0, 0.2953, 0.3253], ["Ge", "4h", 0, 0.1868, 0.5], ["Ge", "4i", 0, 0, 0.2149]], "relaxed_in": "r²SCAN", "before_relaxation": {"source": "a calculated one from the Open Quantum Materials Database", "space_group": "Immm", "cell": {"a": 4.032, "b": 7.019, "c": 13.443}, "sites": [["Sc", "2a", 0, 0, 0], ["Hf", "4j", 0.5, 0, 0.3773], ["Pd", "8l", 0, 0.2947, 0.3253], ["Ge", "4h", 0, 0.1873, 0.5], ["Ge", "4i", 0, 0, 0.2145]]}}, "notes_on_the_results": {"notes": ["The formation energy is relative to hcp Sc (ferromagnetic in r²SCAN, unlike the real metal; the moments lower that metal by about 40 meV per Sc atom), hcp Hf, fcc Pd (ferromagnetic in r²SCAN, unlike the real metal; the moments lower that metal by about 10 meV per Pd atom) and diamond Ge.", "No lower state came from starting with parallel or opposed spins."]}, "run_times": {"relaxation_and_ground_state": ["The learned potential PET-MAD, first guess at the structure, which DFT may not use (11 atoms): 9 s on 4 vCPUs (Intel Xeon).", "r²SCAN single point, 8 runs (11 atoms): from 19 s (192 k-points, light settings) to 41 s (480 k-points) on 4 vCPUs (Intel Xeon), summing to 4.1 min.", "r²SCAN single point, 4 runs (22 atoms, spin-polarised, light settings): from 16 s (120 k-points) to 24 s (144 k-points) on 16 vCPUs, summing to 82 s.", "r²SCAN relaxation (11 atoms, 240 k-points, 6 steps): 10 s on 16 vCPUs (AMD EPYC).", "r²SCAN single point with band energies (11 atoms, 240 k-points, bands at 193 k-points): 18 s on 16 vCPUs (AMD EPYC).", "r²SCAN single point with density of states (11 atoms, 135 k-points, 1,080-point k-mesh for the density of states): 9 s on 16 vCPUs (AMD EPYC).", "r²SCAN+SOC single point with density of states (11 atoms, 135 k-points, 1,080-point k-mesh for the density of states): 28 s on 16 vCPUs (AMD EPYC).", "Together these used 56 vCPU-minutes."]}}